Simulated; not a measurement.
{"formula": "C13H16N4O3", "space_group": "P-1", "property": "relaxed structure and formation energy", "method": {"name": "r²SCAN+rVV10", "program": "dft", "known_error": "On molecular and organic crystals with hydrogen in our tests, none with a Hubbard U, it put 14 formation energies 0.1 eV per atom below their measured enthalpies, and made volumes 5% too small, on average. Its competing phases and elements may have used any of our builds. Put on one zero, their energies agreed within 0.13 meV per atom in nine of ten, but about one magnetic run in fifty ended in another state."}, "notes": ["The hull is built from a list of measured and predicted phases of these elements, in the same method. Most of those were relaxed by a learned potential and then loosely by DFT, which in a few left the potential's cell as it was.", "The formation energy leaves out zero-point energy, which matters with so much hydrogen, and in our tests those of compounds rich in N–H bonds lay 0.06 to 0.19 eV per atom below their measured enthalpies.", "The cohesive energy is relative to free atoms, and not to free molecules.", "An organic compound can lie far above the hull and still keep, since its bonds change only over high barriers.", "The groups are judged by their atoms' distances, and leave out bonds to metals.", "A label such as C1 counts that element's sites, in the structure's order.", "The formation energy is relative to graphite, H₂ molecules, O₂ molecules and N₂ molecules.", "Our list of phases has no other structure of this formula, so none was compared.", "In a crystal of molecules, the gap in r²SCAN+rVV10 was typically 35 to 45% narrower than by G₀W₀ in our tests."], "structure": {"cell": {"a": 6.799, "b": 7.377, "c": 14.174, "alpha": 85.17, "beta": 84.68, "gamma": 64.65}, "sites": [["C", "2i", 0.0102, 0.2467, 0.3172], ["C", "2i", 0.0704, 0.1647, 0.1604], ["C", "2i", 0.1334, 0.3553, 0.3014], ["C", "2i", 0.1628, 0.4449, 0.3784], ["C", "2i", 0.1669, 0.6052, 0.177], ["C", "2i", 0.1955, 0.2715, 0.1365], ["C", "2i", 0.2433, 0.2479, 0.0394], ["C", "2i", 0.2488, 0.3814, 0.2067], ["C", "2i", 0.3395, 0.153, 0.6179], ["C", "2i", 0.3678, 0.3265, 0.9695], ["C", "2i", 0.4069, 0.9198, 0.751], ["C", "2i", 0.468, 0.795, 0.3883], ["C", "2i", 0.4991, 0.2979, 0.218], ["H", "2i", -0.0087, 0.6717, 0.1707], ["H", "2i", 0.1156, 0.6873, 0.5456], ["H", "2i", 0.1471, 0.0831, 0.9504], ["H", "2i", 0.1994, 0.8374, 0.6039], ["H", "2i", 0.2013, 0.6862, 0.2296], ["H", "2i", 0.2456, 0.6269, 0.1091], ["H", "2i", 0.2042, 0.2532, 0.6628], ["H", "2i", 0.2832, 0.1551, 0.5482], ["H", "2i", 0.2706, 0.4857, 0.9509], ["H", "2i", 0.3297, 0.9024, 0.4296], ["H", "2i", 0.4128, 0.244, 0.9048], ["H", "2i", 0.4159, 0.7941, 0.3178], ["H", "2i", 0.4191, 0.6861, 0.85], ["H", "2i", 0.4746, 0.6143, 0.7303], ["H", "2i", 0.4872, 0.3538, 0.5771], ["H", "2i", 0.5167, 0.3125, 0.9989], ["O", "2i", 0.0183, 0.8563, 0.7513], ["O", "2i", 0.3522, 0.0559, 0.8041], ["O", "2i", 0.4002, 0.9478, 0.6561], ["N", "2i", 0.0364, 0.081, 0.0886], ["N", "2i", 0.0915, 0.7775, 0.6005], ["N", "2i", 0.1464, 0.134, 0.015], ["N", "2i", 0.1941, 0.5214, 0.4402]], "relaxed_in": "r²SCAN+rVV10", "before_relaxation": {"source": "a measured one from the Crystallography Open Database", "space_group": "P-1", "cell": {"a": 6.961, "b": 7.373, "c": 14.535, "alpha": 86.41, "beta": 85.18, "gamma": 65.73}, "sites": [["C", "2i", 0.0092, 0.2561, 0.3121], ["C", "2i", 0.0625, 0.1734, 0.1587], ["C", "2i", 0.1318, 0.3596, 0.2979], ["C", "2i", 0.1581, 0.4519, 0.3752], ["C", "2i", 0.1718, 0.6069, 0.18], ["C", "2i", 0.1875, 0.2769, 0.1367], ["C", "2i", 0.2328, 0.2523, 0.0427], ["C", "2i", 0.2449, 0.3849, 0.2065], ["C", "2i", 0.3475, 0.1488, 0.6285], ["C", "2i", 0.3592, 0.3246, 0.9746], ["C", "2i", 0.422, 0.9167, 0.7567], ["C", "2i", 0.4683, 0.801, 0.3896], ["C", "2i", 0.4874, 0.2991, 0.2163], ["H", "2i", 0.022, 0.6649, 0.1739], ["H", "2i", 0.0831, 0.7114, 0.5594], ["H", "2i", 0.1411, 0.1046, 0.9623], ["H", "2i", 0.1667, 0.8352, 0.6064], ["H", "2i", 0.2049, 0.673, 0.2271], ["H", "2i", 0.2426, 0.6218, 0.1223], ["H", "2i", 0.2472, 0.2402, 0.6724], ["H", "2i", 0.2783, 0.1636, 0.5715], ["H", "2i", 0.2823, 0.4644, 0.962], ["H", "2i", 0.3625, 0.8997, 0.4278], ["H", "2i", 0.386, 0.2539, 0.9184], ["H", "2i", 0.4113, 0.7977, 0.3321], ["H", "2i", 0.4437, 0.6818, 0.842], ["H", "2i", 0.4836, 0.6276, 0.7375], ["H", "2i", 0.4891, 0.3271, 0.5794], ["H", "2i", 0.4909, 0.3022, 0.9994], ["O", "2i", 0.0256, 0.8454, 0.7551], ["O", "2i", 0.3662, 0.0482, 0.8101], ["O", "2i", 0.4101, 0.9462, 0.665], ["N", "2i", 0.0262, 0.0892, 0.0892], ["N", "2i", 0.0923, 0.7662, 0.6084], ["N", "2i", 0.1351, 0.1404, 0.018], ["N", "2i", 0.1811, 0.5285, 0.4368]]}}, "values": {"formation_energy_eV_per_atom": -0.197, "energy_above_hull_meV_per_atom": 218, "cohesive_energy_eV_per_atom": 4.79, "band_gap_eV": 3.92, "gap_is_direct": false, "least_direct_gap_eV": 3.97, "density_g_per_cm3": 1.44, "volume_Å3_per_atom": 8.87, "magnetic_order": "none", "covalent_groups_of_non_metals_per_formula_unit": {"C13H16N4O3": 1}, "dimensions_of_bonding": 0, "is_polar": false, "nearest_neighbours_Å": {"H–N": 1.01, "C–H": 1.09, "C–N": 1.16, "C–O": 1.21, "C–C": 1.38}, "neighbours": {"C1 and C2": "1 N at 1.32 to 1.34 Å, 1 O at 1.36 Å and 1 C at 1.38 to 1.39 Å", "C3 and C6": "3 C at 1.38 to 1.53 Å", "C4": "1 N at 1.16 Å and 1 C at 1.39 Å (N–C–C 177°)", "C5, C10 and C12": "3 H at 1.09 to 1.10 Å and 1 C at 1.48 to 1.53 Å", "C7": "1 N at 1.35 Å and 2 C at 1.39 and 1.48 Å", "C8": "4 C (1 at 1.49, 2 at 1.53 and 1 at 1.56 Å)", "C9": "2 H at 1.09 Å (109° apart), 1 O at 1.46 Å and 1 C at 1.51 Å (O–C–C 111°)", "C11": "2 O at 1.21 and 1.35 Å (123° apart) and 1 C at 1.49 Å", "C13": "2 H at 1.09 Å (109° apart) and 2 C at 1.49 and 1.56 Å (C–C–C 111°)", "H1, H5, H6, H7, H8, H9, H10, H11, H12, H13, H14, H15 and H16": "1 C at 1.09 to 1.10 Å", "H2": "1 N at 1.02 Å, facing 1 N at 1.90 Å (N–H···N 173°)", "H3": "1 N at 1.02 Å, facing 1 N at 2.20 Å (N–H···N 128°)", "H4": "1 N at 1.01 Å, facing 1 O at 2.08 Å (N–H···O 162°)", "O1 and O3": "2 C at 1.35 to 1.46 Å (116° apart)", "O2": "1 C at 1.21 Å", "N1": "1 C at 1.32 Å and 1 N at 1.36 Å (C–N–N 102°)", "N2": "2 H at 1.01 and 1.02 Å (117° apart) and 1 C at 1.34 Å", "N3": "1 H at 1.02 Å, 1 C at 1.35 Å and 1 N at 1.36 Å (C–N–N 114°)", "N4": "1 C at 1.16 Å"}, "lowest_mixture_of_other_formulas": [{"formula": "NH3·H2O", "space_group": "Pbca", "share_of_atoms": 0.389, "formation_energy_eV_per_atom": -0.675}, {"formula": "C", "share_of_atoms": 0.347}, {"formula": "NH4CH2O2N", "space_group": "Ibam", "share_of_atoms": 0.153, "formation_energy_eV_per_atom": -0.731, "structure_is_from": "the Materials Project"}, {"formula": "NH3", "space_group": "P2_13", "share_of_atoms": 0.111, "formation_energy_eV_per_atom": -0.365, "structure_is_from": "the Materials Project"}], "energy_above_that_mixture_meV_per_atom": 218}, "measured": ["Measured at an unlisted temperature: a = 6.961 Å, b = 7.373 Å, c = 14.535 Å, α = 86.41°, β = 85.18° and γ = 65.73° (Kannan et al., Acta Crystallographica E, 2010; COD 2225938). The relaxed volume is 5.7% smaller. In the measured cell, the relaxed fractional coordinates put every atom but H within 0.17 Å of its measured place, and every H within 0.35 Å. A measured place of H is often rough, above all where it was found with X-rays, which hardly see H and put it too near the atom that it is bonded to."], "notes_on_the_results": {"notes": ["DFT reaches this structure both by itself and after a learned potential has taken the relaxation's first steps. No distortion of lower symmetry was looked for, except any that an order of spins or orbitals brings, so the crystal may be unstable against one.", "Its volume ends 6% smaller than in the measured structure from which it began. The calculation leaves out thermal and zero-point expansion.", "The strongest bonds, judged by their lengths, form separate C₁₃H₁₆O₃N₄ groups, and the shortest contact between those is H–N at 1.90 Å. Between atoms other than H it is C–O at 2.87 Å.", "No moments survive from a start with parallel spins.", "The band gap is indirect, from the zone-boundary point k = (0.5, 0.5, 0) to Γ. The least direct gap lies at a point near k = (0.47, −0.05, 0.38). Here k is in the reciprocal axes of the conventional cell."]}, "run_times": {"relaxation_and_ground_state": ["The learned potential PET-MAD, first guess at the structure, which DFT may not use (72 atoms): 54 s on 4 vCPUs (Intel Xeon).", "r²SCAN+rVV10 single point, 2 runs (72 atoms, 18 k-points, spin-polarised): 23 to 30 s each on 16 vCPUs (Intel Xeon).", "r²SCAN+rVV10 relaxation, 4 runs (72 atoms): from 25 s (12 k-points, 7 steps) to 57 s (18 k-points, 15 steps) on 16 vCPUs (Intel Xeon), summing to 2.5 min.", "r²SCAN+rVV10 single point with band energies, 3 runs (72 atoms, 18 k-points): from 30 s (bands at 30 k-points) to 39 s (bands at 71 k-points) on 16 vCPUs (Intel Xeon), summing to 1.8 min.", "Together these used 85 vCPU-minutes."]}}